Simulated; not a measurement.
{"formula": "MgFeRhO4", "space_group": "P4_122", "property": "band gap and magnetic moments under pressure", "method": {"name": "r²SCAN+U (U = 2.5 eV on Fe), from cells of slightly less and more volume with the shape and atoms relaxed, at 0 K", "program": "dft", "known_error": "In our tests of r²SCAN on nine mostly stiff crystals without moments, the gap's dE/d ln V was on average 1.0 eV from the measured one and its dE/dP 7 meV per GPa, though a soft crystal's error per GPa can be many times that, and those tests say nothing of a magnet's slopes."}, "notes": ["The remaining notes are on the crystal's structure and ground state.", "In our tests on oxides, the gap in r²SCAN with a U missed measured ones by 0.5 eV on average, and was about as often too wide as too narrow.", "r²SCAN+U can choose the wrong magnetic order, or give one to a crystal that really has none."], "caution": "Some of these results are doubtful; see the notes after them.", "structure": {"cell": {"a": 5.952, "c": 8.44}, "sites": [["Mg", "4a", 0, 0.2451, 0], ["Fe", "4c", 0.2516, 0.2516, 0.375], ["Rh", "4b", 0.5, 0.2453, 0], ["O", "8d", 0.0089, 0.2531, 0.7544], ["O", "8d", 0.2523, 0.4859, 0.9916]], "relaxed_in": "r²SCAN+U (U = 2.5 eV on Fe)", "starting_structure": "a calculated one from the Open Quantum Materials Database"}, "values": {"gap_slope_with_pressure_meV_per_GPa": 4.3, "gap_slope_with_log_volume_eV": -0.83, "least_direct_gap_slope_with_log_volume_eV": -0.83, "log_moment_slope_with_log_volume": 0.06, "hydrostatic_bulk_modulus_GPa": 194}, "ground_state": {"method": "r²SCAN+U", "program": "dft", "energy_above_hull_meV_per_atom": 0, "band_gap_eV": 1.34, "magnetic_order": "antiferromagnetic"}, "notes_on_the_results": {"notes": ["With 2% less and more volume (steps of 0.02 in ln V), and the shape and atoms relaxed, in the same magnetic order, the pressure changes by +4.04 and −3.71 GPa, which is a bulk modulus of 194 GPa. Each 1% of volume changes a by 0.34% and c by 0.31%.", "The r²SCAN+U gap changes by +16 meV when squeezed and by −17 meV when stretched, so dE/d ln V is −0.83 eV and dE/dP is 4.3 meV per GPa.", "The gap stays direct, so the least direct gap has nearly the same slope.", "The integral of the spin density's size, which is 0.69 μB per atom, changes by −0.13% when squeezed and by +0.12% when stretched, so d ln m/d ln V is 0.06.", "A slope of under 1 eV in the volume is within the method's error, so even its sign is unsure."]}, "run_times": {"this_property": ["r²SCAN+U relaxation in a fixed cell, 5 runs (28 atoms, 150 k-points, spin-polarised): from 53 s (2 steps) to 1.7 min (5 steps) on 16 vCPUs, summing to 6.3 min.", "r²SCAN+U single point with band energies, 3 runs (28 atoms, 150 k-points, bands at 23 k-points, spin-polarised): 36 to 47 s each on 16 vCPUs (AMD EPYC), summing to 2.1 min.", "Together these used 2.2 vCPU-hours."]}}